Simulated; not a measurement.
{"material": "amorphous SiO₂/largely crystalline HfO₂ with an oxide layer of 50% Mo and 50% Zr", "family": "dipole layers between amorphous silica and largely crystalline hafnia", "design": {"dopant": "Zr", "codopant": "Mo", "share": 50}, "added_cations_1e14_per_cm2": {"Mo": 3.63, "Zr": 3.63}, "method": "Learned potentials made this structure. NEP89 quenched the two films, and PET-MAD relaxed them, and then, with every mass set to 25 u, melted the middle of the stack at 5000 K, held it at 3200 K for 4.5 ps, cooled it to 1400 K in 9 ps and then to 100 K, and relaxed it. r²SCAN at 500 eV (PAW, Γ point, dipole correction) then relaxed it for up to 12 steps, towards 0.12 eV/Å. Atoms tagged 0 stayed where the potentials put them, and those tagged 2 moved as one body. The undoped stacks' and crystalline oxides' values were calculated beforehand in the DFT code, with the same PAW files. A threshold shift is the vacuum step of a blank, which is the same stack with a layer of HfO₂, less this stack's.", "check_against_measurements": "This method missed its check: for six elements, differences between mean shifts were 0.32 V off, where 0.25 was allowed and predicting no change gives 0.44. That supports a large change's direction, and not its size. The other quantities are unchecked. No measured shift was compared for Mo. No measured shift was compared for Zr.", "limits": "There is no silicon channel, gate metal or fixed charge, and the layer was put at the interface by hand. The potentials have no explicit long-range electrostatics. PET-MAD's energies favour large dipoles more than r²SCAN's do, so it probably exaggerates differences between layers. The slab's free faces can set its gap. The melt's height is fixed by an assumed volume for each oxide, which the added thickness mostly repeats.", "note": "This is one small glass. Its step scatters from glass to glass by 0.6 to 1.2 V, depending on the layer, so only the mean of many is a prediction. A state's shares are as the DFT code divides it among the atoms, and another division would give other shares.", "zero_of_the_shifts": "The blank only adds HfO₂ to HfO₂, which should shift nothing, yet its vacuum step lies 0.26 ± 0.05 V from that of the stack with no layer, for an unknown cause. So the zero of these shifts is unsure by about that much, and those from the blank were mostly more negative than the measured ones. This layer's mean shift is negative from the blank and positive from the stack with no layer, so the calculation doesn't show which way it moves a threshold.", "threshold_shift_of_all_cells_V": {"mean": -0.153, "standard_error": 0.071, "cells": 123, "mean_from_the_stack_with_no_layer": 0.115}, "left_out_of_the_mean_because": "the gap was under 0.2 eV", "r2SCAN": {"vacuum_step_hafnia_less_silica_eV": -3.172, "slab_gap_eV": 0.062, "highest_filled_state_shares": {"O": 0.95, "Si": 0.05, "Hf": 0.0, "Zr": 0.0, "Mo": 0.0}, "lowest_empty_state_shares": {"O": 0.34, "Si": 0.0, "Hf": 0.04, "Zr": 0.01, "Mo": 0.61}, "threshold_shift_V": 0.786, "largest_force_left_eV_per_angstrom": 0.114, "dopants": {"Mo": {"effective_coordination_number": 4.59, "oxygen_bond_angstrom": 1.821, "share_of_its_oxygens_on_Si": 0.17, "share_of_its_oxygens_on_Hf": 0.5}, "Zr": {"effective_coordination_number": 4.51, "oxygen_bond_angstrom": 2.027, "share_of_its_oxygens_on_Si": 0.4, "share_of_its_oxygens_on_Hf": 0.4}}, "Si_O_Si_bridges": 42, "oxygens_on_one_Si": 13, "O_O_bonds": 0}, "structure_from_the_learned_potentials": {"cell_angstrom": [10.5, 10.5, 30.0], "elements": "O Si Si Si O O O Si O O O Si Si O Si O Si Si Si O Si O O Si O O O Si Si O O O O O Si O O Si O O Si O O O O Si O O Si O O O O Si O Si O O O Si Si O O Si O O O O O O O O Hf O O Hf O O O O Hf O O Hf Hf O Hf O O O Hf O Hf O O O O O Hf O Hf O O O Hf O O Hf O O Hf Hf O O Hf O O O O Hf Hf O O O O Hf O Hf O O Hf O O O Hf O O O Hf O Hf O O Hf O O Zr Mo O Mo O O O O O Mo O O O O O Mo O O Zr O O O O Zr Zr O", "tags": "1110001111100100011011100101100111000101100000110010101100000111001000012121221112122112221111122121211122121111212222112211112222121122222211211111111111111111111111111111", "positions_angstrom": [[3.081, 3.253, 12.133], [3.886, 4.448, 11.419], [6.751, 6.935, 9.117], [1.159, 3.825, 6.004], [6.919, 7.622, 6.02], [6.469, 1.469, 6.241], [10.3, 4.236, 10.032], [9.8, 4.015, 11.58], [10.004, 10.357, 12.91], [7.758, 9.977, 10.947], [9.745, 3.129, 18.973], [8.874, 3.632, 6.329], [10.361, 4.846, 8.505], [5.014, 5.343, 17.055], [3.841, 4.795, 5.808], [1.033, 4.197, 7.591], [7.846, 0.888, 6.918], [6.936, 0.495, 9.946], [3.836, 9.992, 10.279], [4.77, 3.497, 5.409], [7.388, 8.52, 11.563], [10.424, 0.74, 10.508], [1.523, 7.722, 12.031], [8.081, 8.376, 6.903], [1.217, 0.791, 8.241], [8.238, 4.278, 11.744], [1.856, 8.238, 7.421], [6.049, 8.915, 16.168], [0.801, 10.341, 9.483], [8.982, 2.022, 6.623], [10.392, 9.069, 8.873], [5.376, 4.586, 12.002], [6.403, 8.537, 12.875], [3.072, 5.814, 11.195], [2.26, 1.358, 7.138], [3.602, 4.779, 7.407], [3.718, 9.927, 8.631], [0.186, 1.067, 12.084], [2.317, 4.683, 5.215], [6.871, 2.029, 10.482], [3.2, 1.667, 12.561], [7.567, 8.204, 8.463], [1.594, 2.268, 5.989], [10.159, 4.002, 5.378], [4.715, 6.122, 5.486], [6.066, 3.047, 6.292], [3.934, 7.255, 13.124], [3.912, 0.716, 11.497], [0.318, 7.854, 7.897], [0.245, 6.421, 8.67], [3.901, 8.426, 10.867], [8.157, 9.908, 6.362], [2.079, 9.971, 10.365], [4.162, 3.597, 8.349], [10.095, 2.569, 12.216], [5.382, 7.61, 13.705], [7.372, 3.883, 5.768], [3.384, 2.216, 7.95], [7.768, 0.681, 8.504], [3.17, 9.232, 7.255], [5.41, 7.195, 6.496], [4.294, 3.914, 9.898], [7.292, 5.45, 9.404], [3.076, 7.368, 11.741], [5.585, 6.609, 8.011], [2.811, 0.039, 6.362], [5.503, 10.304, 9.965], [9.612, 7.793, 6.776], [8.996, 4.578, 7.652], [4.389, 8.449, 6.564], [5.712, 3.369, 7.864], [5.01, 8.56, 14.985], [4.212, 0.074, 24.356], [2.21, 5.344, 18.079], [5.684, 0.075, 22.971], [3.133, 0.044, 20.666], [2.92, 8.832, 24.728], [8.205, 7.074, 22.777], [4.664, 6.717, 19.447], [7.081, 8.824, 21.121], [3.541, 6.632, 17.597], [8.208, 3.574, 22.778], [9.578, 8.886, 20.593], [4.212, 3.575, 24.359], [6.796, 5.328, 23.262], [7.462, 5.368, 17.298], [0.462, 8.993, 18.945], [5.68, 7.076, 22.969], [0.113, 1.824, 24.779], [0.113, 8.826, 24.781], [5.64, 1.837, 19.461], [2.168, 5.371, 21.011], [8.343, 3.556, 20.627], [1.624, 0.327, 19.297], [4.515, 0.066, 19.178], [2.959, 0.076, 22.77], [5.36, 8.824, 24.784], [1.757, 8.858, 21.132], [9.464, 3.574, 24.359], [4.653, 3.876, 19.539], [1.546, 5.329, 23.257], [6.969, 0.074, 19.178], [9.764, 0.443, 19.067], [9.632, 1.829, 21.126], [1.55, 1.827, 23.256], [0.428, 7.078, 22.966], [1.629, 3.134, 19.14], [6.8, 1.825, 23.264], [3.637, 0.127, 15.941], [9.626, 5.124, 20.583], [5.738, 8.909, 19.481], [8.664, 7.003, 20.666], [5.684, 3.576, 22.972], [7.081, 5.308, 20.944], [1.548, 8.827, 23.254], [0.433, 0.076, 22.965], [0.111, 5.326, 24.782], [5.358, 5.326, 24.785], [4.326, 8.824, 20.944], [3.016, 3.527, 20.607], [9.462, 7.076, 24.358], [8.21, 0.069, 22.778], [10.175, 6.958, 19.14], [7.417, 8.103, 16.109], [1.711, 1.837, 21.185], [8.342, 0.011, 20.649], [2.957, 3.577, 22.775], [9.467, 0.073, 24.358], [8.171, 5.328, 24.732], [8.173, 1.827, 24.733], [8.72, 7.162, 17.339], [2.917, 5.331, 24.728], [4.209, 1.818, 20.905], [7.013, 1.807, 21.099], [6.798, 8.825, 23.262], [2.953, 7.085, 22.772], [0.432, 3.578, 22.966], [2.921, 1.828, 24.727], [4.209, 7.077, 24.357], [5.361, 1.825, 24.784], [3.003, 7.274, 20.665], [4.07, 1.667, 14.017], [8.171, 8.825, 24.735], [6.147, 5.242, 18.901], [1.675, 1.192, 12.743], [6.043, 6.249, 14.309], [6.702, 3.98, 10.61], [0.36, 1.778, 19.731], [1.567, 9.366, 14.283], [2.458, 9.272, 15.748], [6.086, 2.905, 15.18], [6.522, 7.536, 10.597], [7.414, 7.215, 19.045], [10.284, 7.096, 14.624], [5.231, 8.491, 17.518], [10.188, 5.28, 14.507], [2.788, 7.504, 15.985], [8.531, 4.659, 14.845], [8.808, 7.88, 12.039], [10.462, 5.08, 12.682], [7.062, 3.379, 19.058], [5.072, 1.47, 15.633], [9.617, 8.85, 17.551], [10.038, 5.645, 16.945], [6.557, 4.894, 15.58], [6.252, 0.085, 15.908], [2.32, 7.9, 18.847], [4.843, 2.031, 17.278], [0.956, 4.365, 15.137], [10.46, 8.43, 12.965], [0.349, 5.022, 18.629], [1.378, 9.652, 17.028]]}, "structure_after_r2SCAN": {"cell_angstrom": [10.5, 10.5, 30.0], "elements": "O Si Si Si O O O Si O O O Si Si O Si O Si Si Si O Si O O Si O O O Si Si O O O O O Si O O Si O O Si O O O O Si O O Si O O O O Si O Si O O O Si Si O O Si O O O O O O O O Hf O O Hf O O O O Hf O O Hf Hf O Hf O O O Hf O Hf O O O O O Hf O Hf O O O Hf O O Hf O O Hf Hf O O Hf O O O O Hf Hf O O O O Hf O Hf O O Hf O O O Hf O O O Hf O Hf O O Hf O O Zr Mo O Mo O O O O O Mo O O O O O Mo O O Zr O O O O Zr Zr O", "tags": "1110001111100100011011100101100111000101100000110010101100000111001000012121221112122112221111122121211122121111212222112211112222121122222211211111111111111111111111111111", "positions_angstrom": [[3.047, 3.372, 12.122], [3.899, 4.52, 11.38], [6.753, 6.937, 9.1], [1.159, 3.825, 6.004], [6.919, 7.622, 6.02], [6.469, 1.469, 6.241], [10.293, 4.261, 10.047], [9.755, 4.081, 11.58], [9.976, 10.423, 12.902], [7.751, 9.992, 10.915], [9.714, 3.445, 18.858], [8.874, 3.632, 6.329], [10.361, 4.846, 8.505], [5.002, 5.582, 16.97], [3.841, 4.795, 5.808], [1.033, 4.197, 7.591], [7.846, 0.888, 6.918], [6.944, 0.541, 9.937], [3.82, 10.063, 10.27], [4.77, 3.497, 5.409], [7.379, 8.54, 11.514], [10.396, 0.762, 10.485], [1.517, 7.725, 11.971], [8.081, 8.376, 6.903], [1.217, 0.791, 8.241], [8.214, 4.43, 11.767], [1.856, 8.238, 7.421], [6.019, 9.109, 16.011], [0.787, 10.351, 9.472], [8.982, 2.022, 6.623], [10.392, 9.069, 8.873], [5.374, 4.646, 11.996], [6.398, 8.599, 12.828], [3.117, 5.891, 11.09], [2.26, 1.358, 7.138], [3.602, 4.779, 7.407], [3.718, 9.927, 8.631], [0.113, 1.141, 12.048], [2.317, 4.683, 5.215], [6.956, 2.073, 10.502], [3.121, 1.784, 12.505], [7.567, 8.204, 8.463], [1.594, 2.268, 5.989], [10.159, 4.002, 5.378], [4.715, 6.122, 5.486], [6.066, 3.047, 6.292], [3.911, 7.26, 13.093], [3.847, 0.821, 11.475], [0.318, 7.854, 7.897], [0.245, 6.421, 8.67], [3.923, 8.523, 10.906], [8.157, 9.908, 6.362], [2.058, 10.006, 10.377], [4.162, 3.597, 8.349], [9.955, 2.609, 12.192], [5.35, 7.694, 13.634], [7.372, 3.883, 5.768], [3.384, 2.216, 7.95], [7.768, 0.681, 8.504], [3.17, 9.232, 7.255], [5.41, 7.195, 6.496], [4.312, 3.907, 9.901], [7.306, 5.459, 9.391], [3.08, 7.418, 11.693], [5.585, 6.609, 8.011], [2.811, 0.039, 6.362], [5.479, 10.43, 9.992], [9.612, 7.793, 6.776], [8.996, 4.578, 7.652], [4.389, 8.449, 6.564], [5.712, 3.369, 7.864], [4.95, 8.688, 14.88], [4.164, 0.367, 24.204], [2.265, 5.723, 18.187], [5.637, 0.368, 22.819], [3.07, 0.306, 20.497], [2.872, 9.124, 24.576], [8.157, 7.366, 22.624], [4.654, 7.024, 19.347], [7.039, 9.113, 20.979], [3.582, 6.936, 17.468], [8.16, 3.867, 22.626], [9.536, 9.209, 20.459], [4.164, 3.867, 24.206], [6.749, 5.62, 23.11], [7.46, 5.616, 17.217], [0.413, 9.311, 18.767], [5.632, 7.368, 22.817], [0.065, 2.117, 24.627], [0.065, 9.118, 24.629], [5.577, 2.112, 19.306], [2.071, 5.657, 20.912], [8.296, 3.844, 20.481], [1.581, 0.64, 19.12], [4.475, 0.308, 19.058], [2.911, 0.368, 22.618], [5.312, 9.116, 24.632], [1.688, 9.137, 20.981], [9.416, 3.867, 24.207], [4.63, 4.188, 19.455], [1.498, 5.622, 23.105], [6.913, 0.36, 19.044], [9.699, 0.77, 18.914], [9.584, 2.117, 20.987], [1.502, 2.119, 23.103], [0.38, 7.37, 22.814], [1.606, 3.399, 18.971], [6.752, 2.117, 23.112], [3.596, 0.274, 15.973], [9.562, 5.431, 20.443], [5.684, 9.166, 19.372], [8.656, 7.328, 20.524], [5.636, 3.868, 22.82], [7.033, 5.584, 20.823], [1.501, 9.12, 23.102], [0.386, 0.369, 22.813], [0.063, 5.619, 24.629], [5.31, 5.619, 24.632], [4.258, 9.09, 20.83], [2.965, 3.84, 20.437], [9.414, 7.368, 24.206], [8.162, 0.361, 22.626], [10.228, 7.277, 19.064], [7.39, 8.3, 15.921], [1.632, 2.135, 21.028], [8.293, 0.317, 20.49], [2.909, 3.87, 22.622], [9.419, 0.365, 24.206], [8.123, 5.62, 24.58], [8.125, 2.12, 24.581], [8.672, 7.413, 17.187], [2.869, 5.624, 24.576], [4.117, 2.1, 20.717], [6.961, 2.101, 20.96], [6.75, 9.118, 23.11], [2.905, 7.377, 22.62], [0.384, 3.87, 22.814], [2.873, 2.12, 24.575], [4.161, 7.37, 24.205], [5.313, 2.117, 24.632], [2.925, 7.559, 20.484], [3.99, 1.764, 13.982], [8.123, 9.117, 24.582], [6.13, 5.528, 18.797], [1.594, 1.353, 12.703], [6.038, 6.363, 14.274], [6.71, 4.016, 10.61], [0.312, 2.076, 19.576], [1.712, 9.539, 14.05], [2.372, 9.489, 15.628], [6.048, 3.042, 15.089], [6.502, 7.542, 10.58], [7.403, 7.485, 18.921], [10.312, 7.242, 14.541], [5.242, 8.708, 17.396], [10.219, 5.412, 14.509], [2.683, 7.725, 15.902], [8.556, 4.797, 14.849], [8.807, 7.9, 11.992], [10.476, 5.096, 12.713], [7.015, 3.644, 18.919], [5.004, 1.639, 15.553], [9.43, 9.137, 17.524], [10.067, 5.934, 16.868], [6.572, 5.018, 15.511], [6.211, 0.266, 15.774], [2.369, 8.322, 18.676], [4.793, 2.246, 17.205], [0.986, 4.526, 15.189], [10.461, 8.507, 12.856], [0.356, 5.329, 18.564], [1.132, 9.9, 16.763]]}, "run_times": ["melt and quench of 2 cells with the learned potential PET-MAD, 64 runs (172 atoms): 2,144 to 6,633 s each on 4 vCPUs (AMD EPYC, Intel Xeon).", "r²SCAN relaxation, 127 runs (172 atoms): 118 to 975 s each on 16 vCPUs (AMD EPYC, Intel Xeon).", "HSE06 single point, 4 runs (172 atoms): 532 to 841 s each on 16 vCPUs (AMD EPYC)."]}